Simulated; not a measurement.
{"formula": "Sr4ZnIr3O12", "space_group": "P-1", "property": "plasma frequency and Fermi velocity", "method": {"name": "r²SCAN", "program": "The DFT code and BoltzTraP2 26.3.1", "known_error": "In our tests on 28 metals, its plasma frequencies missed the measured ones by 13% in the median and were mostly too high, most of all in the magnets Fe and FeSn, at 1.7 and 2.6 times the measured."}, "notes": ["BoltzTraP2 interpolated the bands from 1156 irreducible k-points. The sums over the Fermi surface are at 300 K, without spin–orbit coupling. The plasma frequency is Drude's, unscreened. All electrons are taken to have one mean free path λ, which isn't calculated. Correlations that make electrons heavier are left out.", "These are the figures of the magnetic order that is given, and can change much with that order.", "The remaining notes are on the crystal's structure and ground state.", "Without a U, r²SCAN can turn an insulating oxide or halide with moments into a metal.", "The magnetic orders were compared without spin–orbit coupling, which is strong on Ir, and can change which is lowest.", "r²SCAN can give a metal moments that are too large, or that the real one lacks, and can choose the wrong order."], "caution": "Some of these results are doubtful; see the notes after them.", "values": {"plasma_frequency_eV": 0.88, "rms_fermi_velocity_1e5_m_per_s": 1.63, "resistivity_times_mean_free_path_1e-16_ohm_m2": 113, "lowest_plasma_frequency_eV": 0.66, "highest_plasma_frequency_eV": 1.17, "resistivity_times_mean_free_path_along_best_axis_1e-16_ohm_m2": 76.3, "resistivity_times_mean_free_path_along_worst_axis_1e-16_ohm_m2": 160, "spin_polarisation_of_current_percent": -100}, "structure": {"cell": {"a": 5.622, "b": 5.577, "c": 7.848, "alpha": 89.3, "beta": 89.86, "gamma": 89.95}, "sites": [["Sr", "2i", 0.0052, 0.5235, 0.7591], ["Sr", "2i", 0.5028, 0.0203, 0.7591], ["Zn", "1a", 0, 0, 0], ["Ir", "1b", 0, 0, 0.5], ["Ir", "1e", 0.5, 0.5, 0], ["Ir", "1h", 0.5, 0.5, 0.5], ["O", "2i", 0.0494, 0.0045, 0.2583], ["O", "2i", 0.1943, 0.3038, 0.525], ["O", "2i", 0.2426, 0.2716, 0.9748], ["O", "2i", 0.2737, 0.7593, 0.9718], ["O", "2i", 0.3024, 0.8057, 0.5294], ["O", "2i", 0.439, 0.508, 0.2486]], "relaxed_in": "r²SCAN", "starting_structure": "a calculated one from the Materials Project"}, "ground_state": {"method": "r²SCAN", "program": "dft", "energy_above_hull_meV_per_atom": 25, "magnetic_order": "ferromagnetic"}, "notes_on_the_results": {"notes": ["The plasma frequency is 1.17 eV at 3° from the normal to the ab plane, 0.72 at 16° from [110] and 0.66 at 16° from [1−10], with a root mean square of 0.88.", "The resistivity times λ is 76.3 × 10⁻¹⁶ Ω m² at 4° from the normal to the ab plane, 139 at 9° from [110] and 160 at 9° from [1−10], with a harmonic mean of 113.", "The mean plasma frequency is 0.04 eV for the majority spin and 0.88 eV for the minority spin, which add in squares. In these sums the two spins have 0.00 and 0.14 states per eV and atom. With one relaxation time, the current's spin polarisation is 100%, in favour of the minority spin.", "In this method it has few carriers, whose number rests on a slight overlap of the bands, so these figures are only rough.", "The remaining notes are on the crystal's structure and ground state.", "Spin–orbit coupling takes the ground state's density of states at the Fermi level from 0.15 to 0.36 per eV per atom."]}, "run_times": {"this_property": ["r²SCAN single point with band energies, 7 runs (20 atoms, 392 k-points, spin-polarised): from 62 s (bands at 148 k-points) to 96 s (bands at 320 k-points) on 16 vCPUs (AMD EPYC), summing to 8.9 min.", "BoltzTraP2, band interpolation and Boltzmann transport, 3 runs (20 atoms, 12 bands): from 4 s (148 irreducible k-points) to 7 s (1,156 irreducible k-points) on 4 vCPUs (AMD EPYC), summing to 15 s.", "Together these used 2.4 vCPU-hours."]}}